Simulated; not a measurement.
{"series": "Re on Y's site in different crystals", "what_changes": "the host, in order of its band gap", "about": "These values are gathered from the members' own records, and the series may have further members that aren't given here. A pair of members is compared in the methods that have both. The methods disagree on it if two put it in opposite orders, each by more than any stated margin, and it's otherwise too close to tell if one is within that margin. Signs are counted likewise. A percentage is null where the mean size is within the margin. Agreement between methods doesn't show that they're right.", "quantities": [{"quantity": "the donor level, at which it stops being positive, in eV below the conduction-band bottom", "methods_and_checks": ["Each member is one guest atom in a supercell at one k-point, corrected for the cell's size, and usually by a larger cell in r²SCAN, which in narrow gaps has four. With VASP its structures were searched for in PBEsol and relaxed in r²SCAN, with rVV10 where that is named. The hybrids HSE06 and DD-RSH-CAM, in our DFT code, start mainly from those and from each other's, and r²SCAN's levels are set against HSE06's band edges, so the three aren't independent. Spin–orbit coupling is left out. Where an element has several sites, members may be on different ones. A value that isn't settled is left out, and the members' own records have further doubts. On 104 measured levels r²SCAN was 14% of the gap off on average, which passed our mark. It missed on 3d metals on a site and in Ge. On 105 measured levels HSE06 was 13% of the gap off on average, which passed our mark. It missed on 3d metals on a site, on interstitials and in Ge. On 98 measured levels DD-RSH-CAM was 16% of the gap off on average, which passed our mark. It missed on 3d metals on a site, on interstitials, in Ge, on single acceptors, on interstitial hydrogen and on 3d metals. The tests of the method as it's run here weren't blind: the calculation, and our rules for which values count, were refined after results on those cases had been seen, though nothing was fitted to them. In earlier blind tests against measurement, all three passed our mark on hydrogen and missed it on single donors, and r²SCAN passed it on 3d metals and missed it on single acceptors. A level in the gap is never negative, so the tally of signs says nothing here."], "members": [{"member": "YAl3N4 (Cm)", "r²SCAN": 0.9, "HSE06": 0.96, "DD-RSH-CAM": 1.02}, {"member": "Y3Al5O12 (Ia-3d)", "r²SCAN": 2.29, "HSE06": 2.33, "DD-RSH-CAM": 3.01}, {"member": "YOF (R-3m)", "note": "It is (+1/−1) in r²SCAN. It has no larger supercell.", "r²SCAN": 2.63, "HSE06": 2.61, "DD-RSH-CAM": 3.53}], "agreement": {"margin": 0.05, "all methods": {"on_each_member's_sign": {"agree": 3, "disagree": 0}, "on_each_pair's_order": {"agree": 3, "disagree": 0}}, "HSE06 against r²SCAN": {"on_each_member's_sign": {"agree": 3, "disagree": 0}, "on_each_pair's_order": {"agree": 3, "disagree": 0}, "mean_difference": 0.0267, "mean_absolute_difference_as_percent_of_the_mean_size": 2.1, "mean_absolute_difference_in_changes_between_members_as_percent_of_their_mean_size": 4.6}, "DD-RSH-CAM against r²SCAN": {"on_each_member's_sign": {"agree": 3, "disagree": 0}, "on_each_pair's_order": {"agree": 3, "disagree": 0}, "mean_difference": 0.58, "mean_absolute_difference_as_percent_of_the_mean_size": 29.9, "mean_absolute_difference_in_changes_between_members_as_percent_of_their_mean_size": 45.1}}}, {"quantity": "the acceptor level, at which it turns negative, in eV above the valence-band top", "methods_and_checks": ["Each member is one guest atom in a supercell at one k-point, corrected for the cell's size, and usually by a larger cell in r²SCAN, which in narrow gaps has four. With VASP its structures were searched for in PBEsol and relaxed in r²SCAN, with rVV10 where that is named. The hybrids HSE06 and DD-RSH-CAM, in our DFT code, start mainly from those and from each other's, and r²SCAN's levels are set against HSE06's band edges, so the three aren't independent. Spin–orbit coupling is left out. Where an element has several sites, members may be on different ones. A value that isn't settled is left out, and the members' own records have further doubts. On 104 measured levels r²SCAN was 14% of the gap off on average, which passed our mark. It missed on 3d metals on a site and in Ge. On 105 measured levels HSE06 was 13% of the gap off on average, which passed our mark. It missed on 3d metals on a site, on interstitials and in Ge. On 98 measured levels DD-RSH-CAM was 16% of the gap off on average, which passed our mark. It missed on 3d metals on a site, on interstitials, in Ge, on single acceptors, on interstitial hydrogen and on 3d metals. The tests of the method as it's run here weren't blind: the calculation, and our rules for which values count, were refined after results on those cases had been seen, though nothing was fitted to them. In earlier blind tests against measurement, all three passed our mark on hydrogen and missed it on single donors, and r²SCAN passed it on 3d metals and missed it on single acceptors. A level in the gap is never negative, so the tally of signs says nothing here."], "members": [{"member": "YAl3N4 (Cm)", "note": "It is (0/−2) in each method.", "r²SCAN": 3.51, "HSE06": 3.47, "DD-RSH-CAM": 3.97}, {"member": "Y3Al5O12 (Ia-3d)", "r²SCAN": 4.97, "HSE06": 4.82, "DD-RSH-CAM": 5.75}, {"member": "YOF (R-3m)", "note": "It is (+1/−1) in r²SCAN. It has no larger supercell.", "r²SCAN": 4.01, "HSE06": 4.05, "DD-RSH-CAM": 5.35}], "agreement": {"margin": 0.05, "all methods": {"on_each_member's_sign": {"agree": 3, "disagree": 0}, "on_each_pair's_order": {"agree": 3, "disagree": 0}}, "HSE06 against r²SCAN": {"on_each_member's_sign": {"agree": 3, "disagree": 0}, "on_each_pair's_order": {"agree": 3, "disagree": 0}, "mean_difference": -0.05, "mean_absolute_difference_as_percent_of_the_mean_size": 1.8, "mean_absolute_difference_in_changes_between_members_as_percent_of_their_mean_size": 13.0}, "DD-RSH-CAM against r²SCAN": {"on_each_member's_sign": {"agree": 3, "disagree": 0}, "on_each_pair's_order": {"agree": 3, "disagree": 0}, "mean_difference": 0.86, "mean_absolute_difference_as_percent_of_the_mean_size": 20.7, "mean_absolute_difference_in_changes_between_members_as_percent_of_their_mean_size": 60.3}}}, {"quantity": "formation energy from the elements at 0 K, with the Fermi level in mid-gap, in eV", "methods_and_checks": ["The guest comes from its element at 0 K, and any atom that it replaces returns to its own, so no compound limits their chemical potentials. The Fermi level is in the middle of HSE06's gap, and each method has its own lowest charge there. The elements have r²SCAN's structures and magnetic orders in each method, but for weak moments and moves worth under 0.05 eV, and any change that r²SCAN found in a larger supercell is added in each. Unless it's noted otherwise, the r²SCAN and rev-vdW-DF2 values are VASP's, shifted by our DFT code's difference from it on single points in r²SCAN. The HSE06 value comes from the same code and supercells as its levels, with no dispersion forces. The rev-vdW-DF2 value comes from single points in VASP on r²SCAN's structures and spins, at each charge within 0.5 eV of the lowest in r²SCAN. HSE06's and rev-vdW-DF2's formation energies haven't been checked against measurements."], "members": [{"member": "YAl3N4 (Cm)", "note": "The charge in mid-gap is +2 in r²SCAN, +2 in HSE06, +1 in rev-vdW-DF2. HSE06's value rests on elemental Re and Y, and a hybrid is poorly suited to a metal with partly filled d bands. The shift of VASP's values is 0.28 eV downwards.", "r²SCAN": 3.42, "HSE06": 3.61, "rev-vdW-DF2": 3.62}, {"member": "Y3Al5O12 (Ia-3d)", "note": "HSE06's value rests on elemental Re and Y, and a hybrid is poorly suited to a metal with partly filled d bands.", "r²SCAN": 9.05, "HSE06": 8.98, "rev-vdW-DF2": 8.83}, {"member": "YOF (R-3m)", "note": "HSE06's value rests on elemental Re and Y, and a hybrid is poorly suited to a metal with partly filled d bands. The shift of VASP's values is 0.45 eV downwards. It has no larger supercell.", "r²SCAN": 8.85, "HSE06": 8.66, "rev-vdW-DF2": 9.11}], "agreement": {"margin": 0.1, "all methods": {"on_each_member's_sign": {"agree": 3, "disagree": 0}, "on_each_pair's_order": {"agree": 2, "disagree": 1}}, "HSE06 against r²SCAN": {"on_each_member's_sign": {"agree": 3, "disagree": 0}, "on_each_pair's_order": {"agree": 3, "disagree": 0}, "mean_difference": -0.0233, "mean_absolute_difference_as_percent_of_the_mean_size": 2.1, "mean_absolute_difference_in_changes_between_members_as_percent_of_their_mean_size": 6.7}, "rev-vdW-DF2 against r²SCAN": {"on_each_member's_sign": {"agree": 3, "disagree": 0}, "on_each_pair's_order": {"agree": 2, "disagree": 1}, "mean_difference": 0.08, "mean_absolute_difference_as_percent_of_the_mean_size": 3.2, "mean_absolute_difference_in_changes_between_members_as_percent_of_their_mean_size": 8.5}}}]}